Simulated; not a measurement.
{"formula": "Lu2MgGe2", "space_group": "P4/mbm", "property": "Seebeck coefficient against doping and temperature", "of": {"carriers": "electrons"}, "method": {"name": "Boltzmann equation at a constant relaxation time, on r²SCAN's bands with spin–orbit coupling", "program": "The DFT code and BoltzTraP2 26.3.1", "known_error": "In our tests on six undoped semimetals at 300 K, it had the wrong sign in four, and missed the measured coefficients by 9 to 177 μV/K. In later tests with the DFT code on ScAs and WSi₂, whose bands overlap by over 1 eV, it had the right signs, and missed their small coefficients by up to 7 μV/K. Our only test on a doped crystal whose bands overlap by over 0.1 eV in r²SCAN was Cu₃SbSe₄, which is really a semiconductor, and there it missed measured coefficients by up to 340 μV/K."}, "notes": ["Each mass is that of one parabolic band with as many electrons and the same conductivity or Seebeck coefficient. Those are of the electrons alone, and count the undoped crystal's own among them.", "The values without an axis are for grains of all orientations side by side.", "While one sign of carrier conducts, the coefficient depends on how the relaxation time changes with energy, and not on its length. The second set of values has scattering in proportion to the density of states, which in doped crystals missed measurements by more, nearly always falling short, and sometimes had the wrong sign. Among undoped semimetals it had the measured sign in CoSi, NbP, NbAs, TaAs and ScAs, but on r²SCAN's bands not in Fe₂VAl.", "Doping only moves the Fermi level in the static crystal's bands, which is crude at 10²¹ per cm³. Phonon drag and polarons are left out, and whether the crystal can be so doped or so heated isn't calculated."], "caution": "Some of these results are doubtful; see the notes after them.", "values": {"net_doping_per_cm3": [1e+18, 1e+19, 1e+20, 1e+21], "seebeck_coefficient_microvolt_per_K": {"300 K": [3, 3, 3, 3], "600 K": [5, 5, 5, 5], "900 K": [7, 7, 7, 7]}, "seebeck_coefficient_with_scattering_by_density_of_states_microvolt_per_K": {"300 K": [8, 8, 8, 5], "600 K": [10, 10, 10, 10], "900 K": [10, 10, 10, 12]}, "seebeck_coefficient_by_axis_microvolt_per_K": {"a": {"300 K": [6, 6, 6, 6], "600 K": [12, 12, 12, 11], "900 K": [18, 18, 18, 16]}, "c": {"300 K": [-1, -1, -1, 0], "600 K": [-3, -3, -3, 0], "900 K": [-5, -5, -5, -1]}}, "conductivity_over_relaxation_time_1e18_per_ohm_m_s": {"300 K": [170, 170, 170, 170], "600 K": [170, 170, 170, 170], "900 K": [170, 170, 170, 170]}, "conductivity_over_relaxation_time_by_axis_1e18_per_ohm_m_s": {"a": {"300 K": [130, 130, 130, 120], "600 K": [130, 130, 130, 120], "900 K": [130, 130, 130, 130]}, "c": {"300 K": [250, 250, 250, 250], "600 K": [250, 250, 250, 250], "900 K": [250, 250, 250, 250]}}, "undoped_seebeck_coefficient_microvolt_per_K": {"300 K": 3, "600 K": 5, "900 K": 7}, "undoped_seebeck_coefficient_with_scattering_by_density_of_states_microvolt_per_K": {"300 K": 8, "600 K": 10, "900 K": 10}, "undoped_seebeck_coefficient_by_axis_microvolt_per_K": {"a": {"300 K": 6, "600 K": 12, "900 K": 18}, "c": {"300 K": -1, "600 K": -3, "900 K": -5}}, "undoped_conductivity_over_relaxation_time_1e18_per_ohm_m_s": {"300 K": 170, "600 K": 170, "900 K": 170}, "undoped_conductivity_over_relaxation_time_by_axis_1e18_per_ohm_m_s": {"a": {"300 K": 130, "600 K": 130, "900 K": 130}, "c": {"300 K": 250, "600 K": 250, "900 K": 250}}, "undoped_carriers_of_each_sign_per_cm3": {"300 K": 1.1e+21, "600 K": 1.2e+21, "900 K": 1.2e+21}, "fermi_level_above_the_conduction_band_bottom_eV": {"300 K": [0.51, 0.51, 0.51, 0.59], "600 K": [0.5, 0.5, 0.51, 0.59], "900 K": [0.5, 0.5, 0.51, 0.59]}, "conductivity_mass_in_electron_masses": {"300 K": [0.39, 0.39, 0.4, 0.52], "600 K": [0.42, 0.42, 0.43, 0.53], "900 K": [0.46, 0.46, 0.47, 0.56]}, "seebeck_mass_in_electron_masses": {"300 K": [0.58, 0.58, 0.58, 0.59], "600 K": [0.63, 0.63, 0.63, 0.62], "900 K": [0.67, 0.67, 0.67, 0.66]}, "overlap_of_these_bands_eV": 1.0}, "structure": {"cell": {"a": 7.101, "c": 4.137}, "sites": [["Lu", "4g", 0.1773, 0.6773, 0], ["Mg", "2b", 0, 0, 0.5], ["Ge", "4h", 0.3753, 0.8753, 0.5]], "relaxed_in": "r²SCAN", "starting_structure": "a calculated one from the Materials Project"}, "ground_state": {"method": "r²SCAN", "program": "dft", "energy_above_hull_meV_per_atom": 0, "magnetic_order": "none"}, "notes_on_the_results": {"notes": ["The undoped crystal's own electrons and holes change the coefficient by 10 μV/K or more up to 10²¹ per cm³ at 300 K, up to 10²¹ at 600 K and up to 10²¹ at 900 K, and the second set's often at heavier doping and lower temperature too. Those values, of which some even have their sign reversed, hang on the overlap, and on giving electrons and holes the same relaxation time. r²SCAN can close a real gap. HSE06 gives these bands no gap.", "The bands have an overlap of 1.00 eV, against an overlap of 0.94 eV without spin–orbit coupling. A narrow gap or an overlap can change much with the method, and these results with it.", "Within 0.3 eV of their bottom, the conduction bands have minima at a point near k = (0.47, 0, 0) (4 valleys) and at a point near k = (0.33, 0.33, 0) (4 valleys, 0.20 eV higher). Here k is in the reciprocal axes of the conventional cell. Valleys with a barrier of under 15 meV between them count as one.", "BoltzTraP2 interpolated the bands from 658 k-points that symmetry leaves distinct, and misses further points in and around the overlap by about 5 meV.", "If the real crystal has a gap, even HSE06 may leave it too narrow or closed, since the structure was relaxed without one, which can move the bonds that set it.", "The undoped values hang on the overlap, and the coefficient above all on the assumption that electrons and holes have the same relaxation time.", "No doping that was calculated gives the coefficient the carriers' own sign, so they have no power factor."]}, "run_times": {"this_property": ["r²SCAN+SOC single point with band energies, 6 runs (10 atoms, 224 k-points): from 18 s (bands at 30 k-points) to 79 s (bands at 132 k-points) on 16 vCPUs, summing to 4.2 min.", "BoltzTraP2, band interpolation and Boltzmann transport (10 atoms, 10 bands, 658 irreducible k-points): 13 s on 4 vCPUs (Intel Xeon).", "BoltzTraP2, band interpolation and search for valleys (10 atoms, 10 bands, 658 irreducible k-points): 11 s on 4 vCPUs (Intel Xeon).", "Together these used 70 vCPU-minutes."]}}